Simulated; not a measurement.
{"material": "amorphous SiO₂/largely crystalline HfO₂ with an oxide layer of 50% Al and 50% Tm", "family": "dipole layers between amorphous silica and largely crystalline hafnia", "design": {"dopant": "Tm", "codopant": "Al", "share": 50}, "added_cations_1e14_per_cm2": {"Al": 3.63, "Tm": 3.63}, "method": "Learned potentials made this structure. NEP89 quenched the two films, and PET-MAD relaxed them, and then, with every mass set to 25 u, melted the middle of the stack at 5000 K, held it at 3200 K for 4.5 ps, cooled it to 1400 K in 9 ps and then to 100 K, and relaxed it. r²SCAN in our DFT code at 500 eV (PAW, Γ point, dipole correction) then relaxed it for up to 12 steps, towards 0.12 eV/Å. Atoms tagged 0 stayed where the potentials put them, and those tagged 2 moved as one body. The undoped stacks' and crystalline oxides' values were calculated beforehand in our DFT code, with the same PAW files. A threshold shift is the vacuum step of a blank, which is the same stack with a layer of HfO₂, less this stack's. The learned potential is poor for open 4f shells, so it melted Lu in place of Tm, and only the DFT relaxation tells the two apart. There Tm is trivalent, with its 4f electrons held in the core, so their levels are left out of the gap.", "check_against_measurements": "This method missed its check: for six elements, differences between mean shifts were 0.32 V off, where 0.25 was allowed and predicting no change gives 0.44. That supports a large change's direction, and not its size. The other quantities are unchecked. Measured with Al alone, in other stacks: +40 mV for each 10¹⁴/cm² (Suarez-Segovia et al., IEEE Electron Device Letters), and +0.12 V for 0.56 nm of its oxide (Zheng et al., IEEE Transactions on Electron Devices, 2022). No measured shift was compared for Tm.", "limits": "There is no silicon channel, gate metal or fixed charge, and the layer was put at the interface by hand. The potentials have no explicit long-range electrostatics. PET-MAD's energies favour large dipoles more than r²SCAN's do, so it probably exaggerates differences between layers. The slab's free faces can set its gap. The melt's height is fixed by an assumed volume for each oxide, which the added thickness mostly repeats.", "note": "This is one small glass. Its step scatters from glass to glass by 0.6 to 1.2 V, depending on the layer, so only the mean of many is a prediction. A state's shares are as our DFT code divides it among the atoms, and another division would give other shares.", "caution": "Some of these results are doubtful; see the notes after them.", "zero_of_the_shifts": "The blank only adds HfO₂ to HfO₂, which should shift nothing, yet its vacuum step lies 0.26 ± 0.05 V from that of the stack with no layer, for an unknown cause. So the zero of these shifts is unsure by about that much, and those from the blank were mostly more negative than the measured ones. This layer's mean shift is negative from the blank and positive from the stack with no layer, so the calculation doesn't show which way it moves a threshold.", "threshold_shift_of_all_cells_V": {"mean": -0.088, "standard_error": 0.086, "cells": 127, "mean_from_the_stack_with_no_layer": 0.173}, "r2SCAN": {"vacuum_step_hafnia_less_silica_eV": -1.6, "slab_gap_eV": 3.744, "highest_filled_state_shares": {"O": 0.95, "Si": 0.04, "Hf": 0.0, "Al": 0.01, "Tm": 0.0}, "lowest_empty_state_shares": {"O": 0.41, "Si": 0.0, "Hf": 0.59, "Al": 0.0, "Tm": 0.0}, "threshold_shift_V": 0.324, "largest_force_left_eV_per_angstrom": 0.077, "dopants": {"Al": {"effective_coordination_number": 4.1, "oxygen_bond_angstrom": 1.783, "share_of_its_oxygens_on_Si": 0.38, "share_of_its_oxygens_on_Hf": 0.56}, "Tm": {"effective_coordination_number": 4.83, "oxygen_bond_angstrom": 2.184, "share_of_its_oxygens_on_Si": 0.59, "share_of_its_oxygens_on_Hf": 0.35}}, "Si_O_Si_bridges": 41, "oxygens_on_one_Si": 13, "O_O_bonds": 0}, "structure_from_the_learned_potentials": {"cell_angstrom": [10.5, 10.5, 29.0], "elements": "O O O O O O Si O Si Si Si O O O O O Si Si Si O O O O O O Si Si Si O O O Si O O O O Si O O O O Si O O O O Si Si O O Si Si O O Si O O O O O Si Si Si Si O O O Si O O O Si O O Hf O O Hf Hf Hf O O O Hf O O O O Hf O O O Hf O O Hf O O O O Hf O Hf O O Hf O O O O O O Hf Hf Hf O Hf Hf O O O Hf Hf O Hf O O O Hf O Hf O O O O O O O O Hf Hf O O Hf O Al O Al Tm O Al O O Al Tm O O O O O O O Tm Tm", "tags": "01000110010010111010110110011101111010000110111101110000110000011010101022221112112112212212212122211122122221112211111112221112121121212122221111111111111111111111", "positions_angstrom": [[2.609, 7.785, 8.445], [5.342, 4.677, 12.582], [5.663, 5.964, 8.662], [4.306, 8.141, 6.497], [8.296, 1.01, 6.334], [7.936, 0.443, 12.768], [8.783, 3.436, 11.078], [8.242, 5.737, 7.657], [5.286, 4.387, 8.596], [9.036, 7.983, 13.68], [10.488, 8.053, 6.611], [6.395, 3.799, 7.587], [3.201, 2.005, 11.951], [2.153, 3.563, 5.877], [4.924, 3.933, 10.13], [9.51, 9.988, 10.77], [1.774, 2.332, 11.331], [8.825, 5.439, 6.171], [1.25, 7.485, 9.275], [3.838, 4.085, 7.934], [4.736, 0.689, 10.501], [2.433, 5.063, 13.233], [0.274, 1.742, 6.167], [8.827, 3.398, 12.697], [2.612, 7.57, 12.695], [6.728, 1.001, 6.664], [0.624, 3.317, 6.411], [1.368, 8.532, 12.249], [7.765, 7.002, 9.912], [8.988, 1.961, 10.433], [6.477, 1.127, 8.292], [5.81, 0.144, 9.456], [1.008, 1.174, 10.478], [6.97, 9.956, 10.364], [5.845, 2.222, 12.175], [6.797, 8.0, 7.681], [0.768, 4.361, 9.469], [1.538, 8.068, 6.093], [9.853, 0.628, 8.361], [2.889, 5.972, 6.422], [6.051, 10.086, 6.24], [1.342, 3.948, 13.747], [1.212, 8.337, 10.637], [4.785, 4.361, 5.517], [0.937, 2.842, 12.627], [1.918, 3.571, 10.287], [4.593, 1.176, 12.051], [10.009, 0.808, 9.968], [9.567, 6.902, 5.873], [9.88, 4.341, 10.293], [8.078, 9.969, 11.553], [7.302, 6.932, 11.477], [9.976, 4.324, 5.841], [4.895, 9.647, 8.562], [7.15, 6.618, 8.474], [6.222, 2.207, 5.68], [0.082, 7.769, 13.063], [1.288, 5.893, 9.546], [7.487, 4.775, 5.408], [0.604, 3.731, 7.966], [3.409, 4.463, 6.4], [5.507, 8.925, 7.243], [6.265, 3.812, 5.966], [5.886, 3.688, 11.47], [1.541, 9.945, 12.958], [0.049, 7.833, 8.263], [8.532, 6.691, 14.441], [2.859, 7.511, 6.862], [5.732, 7.131, 11.624], [9.984, 9.557, 6.262], [8.083, 8.367, 12.253], [9.77, 0.587, 6.754], [8.861, 3.61, 21.578], [1.868, 8.861, 21.585], [7.111, 10.275, 22.063], [3.611, 1.215, 23.592], [2.564, 0.992, 16.298], [5.313, 8.859, 19.392], [2.077, 3.426, 19.44], [5.363, 2.362, 23.166], [8.618, 4.561, 17.665], [1.542, 7.027, 18.478], [3.616, 8.906, 23.543], [7.384, 0.802, 17.997], [3.028, 8.23, 15.42], [1.864, 6.139, 21.775], [7.114, 6.466, 23.587], [3.875, 2.17, 19.79], [7.113, 5.024, 22.062], [1.864, 3.611, 21.581], [6.916, 2.397, 19.216], [5.366, 3.608, 21.579], [3.612, 10.274, 22.067], [3.773, 7.586, 19.466], [8.863, 8.859, 21.581], [7.078, 6.194, 18.342], [0.114, 6.465, 23.59], [5.362, 0.887, 21.778], [7.113, 1.216, 23.588], [1.246, 4.118, 17.608], [8.748, 8.753, 19.498], [7.281, 3.857, 10.651], [8.862, 2.362, 23.163], [3.614, 3.657, 23.537], [3.716, 3.157, 17.635], [1.865, 7.61, 23.167], [1.863, 0.889, 21.777], [0.112, 1.217, 23.59], [3.615, 6.464, 23.588], [0.384, 9.958, 16.79], [2.904, 9.347, 17.792], [3.598, 4.771, 19.892], [0.113, 10.276, 22.066], [3.613, 5.024, 22.062], [0.107, 5.884, 17.752], [0.108, 9.507, 19.857], [5.18, 3.598, 19.297], [0.548, 1.35, 16.848], [7.077, 4.873, 19.895], [9.048, 6.932, 18.575], [0.016, 7.196, 16.248], [5.364, 7.611, 23.163], [1.863, 2.362, 23.165], [0.112, 8.907, 23.541], [3.482, 7.42, 17.214], [3.588, 10.105, 19.991], [9.307, 1.796, 18.374], [8.863, 0.886, 21.775], [2.017, 8.731, 19.507], [5.361, 8.859, 21.579], [3.484, 0.889, 18.149], [7.262, 10.148, 19.884], [5.364, 6.136, 21.773], [6.936, 7.628, 19.746], [7.111, 8.908, 23.538], [9.929, 1.816, 15.369], [7.113, 3.659, 23.54], [1.593, 1.59, 18.745], [0.11, 3.658, 23.537], [0.113, 5.026, 22.063], [8.864, 7.611, 23.166], [8.864, 6.138, 21.776], [0.074, 4.492, 19.817], [8.767, 3.418, 19.412], [6.048, 4.586, 17.5], [9.666, 8.85, 16.315], [7.166, 1.991, 16.396], [2.669, 4.014, 16.487], [1.632, 6.699, 14.525], [9.04, 9.195, 14.724], [7.333, 3.766, 16.521], [1.992, 3.286, 15.074], [4.507, 0.192, 13.296], [8.735, 5.037, 13.717], [8.238, 1.933, 14.229], [2.854, 5.747, 16.24], [7.786, 4.074, 14.9], [0.074, 4.921, 14.151], [8.158, 5.798, 12.176], [5.508, 7.455, 17.604], [8.416, 9.454, 17.57], [5.431, 0.05, 18.038], [2.906, 10.193, 14.541], [3.958, 6.012, 11.898]]}, "structure_after_r2SCAN": {"cell_angstrom": [10.5, 10.5, 29.0], "elements": "O O O O O O Si O Si Si Si O O O O O Si Si Si O O O O O O Si Si Si O O O Si O O O O Si O O O O Si O O O O Si Si O O Si Si O O Si O O O O O Si Si Si Si O O O Si O O O Si O O Hf O O Hf Hf Hf O O O Hf O O O O Hf O O O Hf O O Hf O O O O Hf O Hf O O Hf O O O O O O Hf Hf Hf O Hf Hf O O O Hf Hf O Hf O O O Hf O Hf O O O O O O O O Hf Hf O O Hf O Al O Al Tm O Al O O Al Tm O O O O O O O Tm Tm", "tags": "01000110010010111010110110011101111010000110111101110000110000011010101022221112112112212212212122211122122221112211111112221112121121212122221111111111111111111111", "positions_angstrom": [[2.609, 7.785, 8.445], [5.387, 4.747, 12.534], [5.663, 5.964, 8.662], [4.306, 8.141, 6.497], [8.296, 1.01, 6.334], [7.852, 0.414, 12.651], [8.812, 3.439, 10.992], [8.242, 5.737, 7.657], [5.286, 4.387, 8.596], [9.107, 7.948, 13.558], [10.488, 8.053, 6.611], [6.395, 3.799, 7.587], [3.222, 1.967, 11.916], [2.153, 3.563, 5.877], [4.917, 3.98, 10.148], [9.536, 9.977, 10.763], [1.811, 2.263, 11.242], [8.825, 5.439, 6.171], [1.252, 7.475, 9.252], [3.838, 4.085, 7.934], [4.831, 0.748, 10.484], [2.424, 4.976, 12.99], [0.274, 1.742, 6.167], [8.872, 3.409, 12.597], [2.646, 7.519, 12.494], [6.728, 1.001, 6.664], [0.624, 3.317, 6.411], [1.402, 8.51, 12.141], [7.81, 6.995, 9.883], [9.075, 1.966, 10.393], [6.477, 1.127, 8.292], [5.841, 0.125, 9.431], [1.088, 1.087, 10.387], [7.003, 9.868, 10.268], [5.851, 2.279, 12.221], [6.797, 8.0, 7.681], [0.795, 4.362, 9.452], [1.538, 8.068, 6.093], [9.853, 0.628, 8.361], [2.889, 5.972, 6.422], [6.051, 10.086, 6.24], [1.347, 3.88, 13.567], [1.19, 8.403, 10.547], [4.785, 4.361, 5.517], [0.9, 2.76, 12.485], [1.942, 3.526, 10.224], [4.645, 1.192, 12.032], [10.056, 0.778, 9.948], [9.567, 6.902, 5.873], [9.893, 4.387, 10.246], [8.078, 9.917, 11.475], [7.293, 6.935, 11.424], [9.976, 4.324, 5.841], [4.895, 9.647, 8.562], [7.15, 6.618, 8.474], [6.222, 2.207, 5.68], [0.13, 7.7, 12.912], [1.35, 5.888, 9.558], [7.487, 4.775, 5.408], [0.604, 3.731, 7.966], [3.409, 4.463, 6.4], [5.507, 8.925, 7.243], [6.265, 3.812, 5.966], [5.923, 3.714, 11.464], [1.592, 9.892, 12.894], [0.049, 7.833, 8.263], [8.604, 6.68, 14.359], [2.859, 7.511, 6.862], [5.724, 7.158, 11.492], [9.984, 9.557, 6.262], [8.099, 8.332, 12.183], [9.77, 0.587, 6.754], [9.03, 3.556, 21.272], [2.037, 8.807, 21.278], [7.281, 10.22, 21.757], [3.781, 1.161, 23.286], [2.713, 1.016, 16.084], [5.464, 8.803, 19.077], [2.251, 3.359, 19.161], [5.532, 2.308, 22.86], [8.739, 4.515, 17.392], [1.691, 6.993, 18.206], [3.786, 8.852, 23.237], [7.551, 0.758, 17.753], [3.155, 8.082, 15.182], [2.034, 6.085, 21.469], [7.283, 6.411, 23.281], [4.044, 2.125, 19.527], [7.282, 4.97, 21.755], [2.033, 3.557, 21.274], [7.096, 2.356, 18.958], [5.535, 3.554, 21.273], [3.782, 10.22, 21.76], [3.919, 7.546, 19.18], [9.032, 8.805, 21.275], [7.252, 6.161, 18.06], [0.284, 6.411, 23.283], [5.531, 0.833, 21.471], [7.283, 1.162, 23.281], [1.373, 4.008, 17.342], [8.917, 8.691, 19.211], [7.287, 3.801, 10.576], [9.031, 2.308, 22.856], [3.784, 3.603, 23.231], [3.873, 3.095, 17.378], [2.035, 7.556, 22.861], [2.033, 0.835, 21.47], [0.282, 1.163, 23.284], [3.784, 6.409, 23.282], [0.606, 9.932, 16.55], [3.14, 9.288, 17.473], [3.765, 4.727, 19.601], [0.282, 10.222, 21.759], [3.783, 4.97, 21.755], [0.286, 5.83, 17.465], [0.266, 9.475, 19.57], [5.349, 3.555, 19.04], [0.68, 1.344, 16.635], [7.253, 4.84, 19.617], [9.228, 6.884, 18.28], [0.192, 7.185, 15.997], [5.533, 7.557, 22.857], [2.033, 2.308, 22.859], [0.282, 8.853, 23.234], [3.65, 7.309, 16.958], [3.752, 10.06, 19.688], [9.484, 1.763, 18.108], [9.032, 0.832, 21.469], [2.169, 8.725, 19.178], [5.531, 8.805, 21.272], [3.669, 0.859, 17.879], [7.436, 10.099, 19.598], [5.533, 6.082, 21.466], [7.106, 7.585, 19.455], [7.28, 8.854, 23.231], [9.988, 1.773, 15.203], [7.283, 3.604, 23.233], [1.766, 1.513, 18.522], [0.28, 3.604, 23.23], [0.282, 4.972, 21.756], [9.033, 7.557, 22.86], [9.033, 6.084, 21.469], [0.232, 4.478, 19.528], [8.932, 3.391, 19.128], [6.15, 4.561, 17.283], [9.866, 8.846, 16.086], [7.238, 1.953, 16.18], [2.801, 3.908, 16.223], [1.736, 6.617, 14.313], [9.174, 9.205, 14.534], [7.4, 3.719, 16.326], [2.06, 3.199, 14.844], [4.59, 0.158, 13.229], [8.776, 5.03, 13.611], [8.264, 1.912, 14.072], [2.95, 5.644, 16.018], [7.794, 4.062, 14.721], [0.117, 4.87, 14.042], [8.109, 5.775, 12.119], [5.677, 7.414, 17.329], [8.606, 9.435, 17.314], [5.612, 0.021, 17.761], [2.992, 10.096, 14.455], [3.977, 5.956, 11.665]]}, "notes_on_the_results": {"known_limit": "Where our DFT code holds a lanthanide's 4f shell in the core, it uses pslibrary's PAW files with an added f projector. That projector was set by agreement with VASP, so a repeat in VASP isn't wholly independent. "}, "run_times": ["melt and quench of 2 cells with the learned potential PET-MAD, 64 runs (164 atoms): 3,037 to 5,929 s each on 4 vCPUs (AMD EPYC, Intel Xeon).", "r²SCAN relaxation in our DFT code, 127 runs (164 atoms): 94 to 840 s each on 16 vCPUs (AMD EPYC, Intel Xeon).", "HSE06 single point in our DFT code, 4 runs (164 atoms): 530 to 1,198 s each on 16 vCPUs (AMD EPYC, Intel Xeon)."]}